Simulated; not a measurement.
{"formula": "YPd2Ga", "space_group": "R-3m", "property": "plasma frequency and Fermi velocity", "method": {"name": "r²SCAN", "program": "The DFT code and BoltzTraP2 26.3.1", "known_error": "In our tests on 28 metals, its plasma frequencies missed the measured ones by 13% in the median and were mostly too high, most of all in the magnets Fe and FeSn, at 1.7 and 2.6 times the measured."}, "notes": ["BoltzTraP2 interpolated the bands from 2000 irreducible k-points. The sums over the Fermi surface are at 300 K, without spin–orbit coupling. The plasma frequency is Drude's, unscreened. All electrons are taken to have one mean free path λ, which isn't calculated. Correlations that make electrons heavier are left out."], "caution": "The crystal's structure or ground state is in some doubt; see the notes after the results.", "structure": {"cell": {"a": 4.394, "c": 13.416}, "sites": [["Y", "3a", 0, 0, 0], ["Pd", "6c", 0, 0, 0.2151], ["Ga", "3b", 0, 0, 0.5]], "relaxed_in": "r²SCAN", "starting_structure": "a calculated one from the Alexandria database"}, "values": {"plasma_frequency_eV": 6.29, "rms_fermi_velocity_1e5_m_per_s": 7.64, "resistivity_times_mean_free_path_1e-16_ohm_m2": 10.0, "lowest_plasma_frequency_eV": 4.54, "highest_plasma_frequency_eV": 7.01, "resistivity_times_mean_free_path_along_best_axis_1e-16_ohm_m2": 8.32, "resistivity_times_mean_free_path_along_worst_axis_1e-16_ohm_m2": 17.0}, "ground_state": {"method": "r²SCAN", "program": "dft", "energy_above_hull_meV_per_atom": 57, "magnetic_order": "none"}, "notes_on_the_results": {"notes": ["The plasma frequency is 7.01 eV in the ab plane and 4.54 along c, with a root mean square of 6.29. On their own k-mesh, these sums have 0.49 states per eV and atom at the Fermi level.", "The resistivity times λ is 8.32 × 10⁻¹⁶ Ω m² in the ab plane and 17.0 along c, with a harmonic mean of 10.0.", "The remaining notes are on the crystal's structure and ground state.", "The crystal lies 57 meV per atom above another structure of this formula, one from the Materials Project in space group Pnma."]}, "run_times": {"this_property": ["r²SCAN single point with band energies, 5 runs (4 atoms, 675 k-points): from 9 s (bands at 146 k-points) to 24 s (bands at 320 k-points) on 4 vCPUs (Intel Xeon), summing to 91 s.", "r²SCAN single point with band energies, 2 runs (4 atoms, 675 k-points): 6 s (bands at 2,000 k-points) and 8 s (bands at 786 k-points) on 16 vCPUs.", "BoltzTraP2, band interpolation and Boltzmann transport, 4 runs (4 atoms, 4 bands): from 6 s (146 irreducible k-points) to 26 s (2,000 irreducible k-points) on 4 vCPUs (AMD EPYC), summing to 47 s.", "Together these used 13 vCPU-minutes."]}}